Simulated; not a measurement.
{"fragment": "CCHCC", "formula": "C4H", "face": "Ru(10-11)", "about": "Part of a network of reactions for the thermal atomic layer deposition of Ru on itself. The slab was cut from the crystal at rev-vdW-DF2's lattice (a = 2.711, c = 4.276 Å), and is 6.5 Å thick, with its lowest 50% of atoms held. In rev-vdW-DF2 its surface energy is 10% above that of the lowest face that was tried, (0001). In rev-vdW-DF2's tests of this slab with Cl, CO and an adatom, a finer k-mesh than the energies' moved an energy of adsorption by up to 0.02 eV (1.0%), a wider cell (where the site was the same) by 0.008 eV (0.4%), and more held layers by 0.09 eV (4.8%), where the percentages are of those energies' mean size.", "method": "Plane-wave PAW DFT. rev-vdW-DF2 made the structures and vibrations, from starts that learned potentials proposed, and r²SCAN+rVV10, optB88-vdW and RPBE are single points on those structures. optB88-vdW is close kin to rev-vdW-DF2, so their agreement shows little, and RPBE has no dispersion, so it binds large fragments too weakly. A star marks what is adsorbed. Each fragment is alone in its cell on a clean face, where a film that grows is crowded and rough. Energies are electronic, with no zero-point energy unless they say so. The slab is Ru56, with its lowest 28 atoms held, in a cell of 0.93 nm² by 22.5 Å, with a dipole correction. Its k-mesh is 2×2 shifted for structures and 3×3 for energies, which are extrapolated from a Gaussian smearing of 0.2 eV. Each energy had a search for lower electronic states. rev-vdW-DF2's also tested for a magnet, and the other methods have spin only where it found one. Free molecules and solids were relaxed in rev-vdW-DF2 too, in cells and meshes of their own, and each method has one cutoff for them and the slab. Atoms count as bonded within 1.22 times the sum of their covalent radii plus 0.1 Å, and hollows of different stacking aren't told apart. Wavenumbers are with the slab held still, so by the reduced mass the stretch of a bond to one of its atoms is too low, by up to about half where that atom is much the lighter.", "search": "The learned potential PET-MAD relaxed 112 starts, which were made by docking it at random sites. It then tried 64 changes to the lowest. Another learned potential relaxed 144 more starts. DFT relaxed 5 of the proposed structures.", "known_errors": ["Against 9 binding energies of H, O and small molecules on Ru, Rh and Ir, derived from measurements, the mean absolute error was 0.33 eV (29% of the mean size) in rev-vdW-DF2, 0.49 (43%) in r²SCAN+rVV10, 0.33 (29%) in optB88-vdW and 0.29 (25%) in RPBE. In rev-vdW-DF2, all of them were too strong. RPBE's error is mostly that of NH₃ and two alkanes, which it binds too weakly or not at all. In rev-vdW-DF2, 7 differences between them of over 0.2 eV (0.61 on average) were 25% off, and 100% had the right sign. So rev-vdW-DF2 missed our pass mark (0.2 eV and 25%, with differences under 50% off and 85% right in sign). Trends between faces are barely tested. No measured case had a halogen, a precursor or a large ligand, or was on Mo or a compound.", "A random 75 early fragments were searched again, about three times as hard and from another seed. In rev-vdW-DF2 that found a state over 0.1 eV lower (3% of a mean formation energy) in 6 of them, by at most 0.8 eV. The larger ones among them had had about 50 to 65 starts on PET-MAD, where later ones have 112."], "first_starts_that_became_something_else_on_PET-MAD": {"cyclo[C(C)CCH]*": 2, "CHCCC*": 1}, "formation_energy_eV": {"reaction": "4 CH4(g) → CCHCC* + 7.5 H2(g)", "rev-vdW-DF2": 4.12, "r²SCAN+rVV10": 4.56, "optB88-vdW": 4.34, "RPBE": 5.5, "range": "1.38 eV, 30% of their mean size (0.44 eV without RPBE)", "signs": "agree"}, "in_rev-vdW-DF2": {"bonded": "C to 3 Ru; C to 2 Ru; C to 1 Ru; C to 4 Ru", "bonds_to_the_slab_Å": {"C1–Ru(s)": [1.95, 2.22, 2.24], "C2–Ru(s)": [2.17, 2.26], "C3–Ru(s)": [2.26], "C5–Ru(s)": [2.08, 2.1, 2.16, 2.27]}, "own_bonds_Å": {"C1–C2": 1.33, "C2–C3": 1.44, "C3–H4": 1.09, "C3–C5": 1.45}, "bader_charge_e": -1.15, "bader_charges_e": {"C1": -0.33, "C2": -0.35, "C3": -0.01, "H4": 0.08, "C5": -0.54}, "work_function_eV": {"clean": 5.2, "with_it": 5.01}, "d_band_centre_of_the_bonded_atoms_when_clean_eV": -1.38, "largest_move_of_a_slab_atom_Å": 0.12, "wavenumbers_cm-1": "237 265 282 321 357 378 443 508 548 736 926 1093 1236 1605 3058", "poses_and_their_eV_above_it_on_the_structures_mesh": [["C to 3 Ru; C to 2 Ru; C to 1 Ru; C to 4 Ru", 0.0], ["C to 4 Ru; C to 2 Ru; C to 1 Ru; C to 3 Ru", 0.05], ["C to 4 Ru; C to 2 Ru; C to 1 Ru; C to 3 Ru", 0.08], ["C to 3 Ru (×2); C to 2 Ru; C to 1 Ru", 0.12]], "structure_Å": "C1 0.00 0.00 1.40; C2 -0.67 1.12 1.63; C3 -1.80 2.00 1.82; H4 -1.88 2.71 2.64; C5 -2.84 1.62 0.89; Ru(s) -1.48 0.21 -0.27; Ru(s) 0.78 1.60 0.08; Ru(s) 0.76 -1.22 0.09; Ru(s) -1.53 2.94 -0.22; Ru(s) -4.20 2.95 0.03; Ru(s) -4.15 0.21 0.05"}, "run_times": ["a search for a fragment's poses with the learned potential PET-MAD (61 atoms): 533 s on 16 vCPUs (Intel Xeon).", "relaxations with a learned potential, and not DFT (61 atoms): 13 s on one shared H100.", "rev-vdW-DF2 relaxation of a slab, 6 runs (56 to 61 atoms): 27 to 176 s each on 16 vCPUs (AMD EPYC, Intel Xeon).", "rev-vdW-DF2 single point on a slab, with a search for lower electronic states, 3 runs (56 to 61 atoms): 19 to 232 s each on 16 vCPUs (AMD EPYC).", "r²SCAN+rVV10 single point on a slab, with a search for lower electronic states, 2 runs (56 to 61 atoms): 134 to 244 s each on 16 vCPUs (AMD EPYC, Intel Xeon).", "optB88-vdW single point on a slab, with a search for lower electronic states, 2 runs (56 to 61 atoms): 45 to 109 s each on 16 vCPUs (AMD EPYC, Intel Xeon).", "RPBE single point on a slab, with a search for lower electronic states, 2 runs (56 to 61 atoms): 27 to 65 s each on 16 vCPUs (AMD EPYC, Intel Xeon).", "rev-vdW-DF2 force constants of an adsorbate by finite differences in the DFT code (61 atoms): 360 s on 16 vCPUs (AMD EPYC)."]}